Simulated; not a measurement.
{"formula": "K2AgMnBr6", "space_group": "P2_1/c", "property": "orbital make-up of the electronic states", "method": {"name": "r²SCAN+U+rVV10 (U = 1.7 eV on Mn), with Löwdin's projections of the states", "program": "our DFT code", "known_error": "In our tests on eleven compounds of Cr to Ni, VASP's U, which acts on other orbitals than our DFT code's, gave the d states 1 to 9 points more of the valence edge, in one made the lowest empty state another band's, and moved the d states' centre up by up to 0.4 eV and the anion's p down by up to 0.6 in the five where those were compared, while another choice of orbitals often changes a share by 10 to 60% of itself."}, "notes": ["Our DFT code projects the states on free atoms' orbitals, made orthogonal by Löwdin's method, and our own script averages over energy, so counts and shares are approximate.", "A shell's centre is the mean energy of the middle 80% of its filled states, over all its element's atoms, and its marks are the means around their 10% and 90% points. Its count includes its share of the bonds, so a formally empty shell has one too.", "Energies are from the Fermi level, and states are counted down to −12 eV, or −17 for K 3p and Br 4p. A shell may have gaps between its marks, so its centre is a mean and needn't be a level. Weight in a distant band can pull a mark far out, and the centre too.", "The U lowers the filled states of the shell that it acts on and raises the empty ones, so these figures depend on its size.", "Densities of states are of both spins, and are converged to about 5%, except beside narrow peaks and in dips. Those at the Fermi level are averaged over about 0.1 eV, so beside a steep edge they take in its tail.", "The empty d shell of K isn't projected on, though those of Ca, Sr and Ba are. So the other atoms' figures take in part of that weight, and can read up to about a fifth higher than they would beside one of those three.", "The rest of the states lies in shells that aren't named, such as most elements' outer s, or in no orbital, as between the atoms. Most metals' empty p shells aren't projected on, so their neighbours' counts and shares take in part of that weight.", "These states are calculated without spin–orbit coupling, which would split Br 4p.", "The remaining notes are on the crystal's structure and ground state.", "r²SCAN+U+rVV10 can choose the wrong magnetic order, or give one to a crystal that really has none."], "caution": "The crystal's structure or ground state is in some doubt; see the notes after the results.", "structure": {"cell": {"a": 7.191, "b": 7.574, "c": 12.693, "beta": 124.15}, "sites": [["K", "4e", 0.2239, 0.0756, 0.7503], ["Ag", "2a", 0, 0, 0], ["Mn", "2d", 0.5, 0, 0.5], ["Br", "4e", 0.1684, 0.1891, 0.4628], ["Br", "4e", 0.2706, 0.7016, 0.4649], ["Br", "4e", 0.3323, 0.4996, 0.7577]], "relaxed_in": "r²SCAN+U+rVV10 (U = 1.7 eV on Mn)", "starting_structure": "a calculated one from the Alexandria database"}, "values": {"filled_shells": {"K 3p": {"electrons_per_atom": 6.0, "centre_eV": -12.54, "lower_mark_eV": -12.6, "upper_mark_eV": -12.5}, "Ag 4d": {"electrons_per_atom": 9.7, "centre_eV": -3.14, "lower_mark_eV": -4.3, "upper_mark_eV": -1.3}, "Mn 3d": {"electrons_per_atom": 5.2, "centre_eV": -3.87, "lower_mark_eV": -4.6, "upper_mark_eV": -1.7}, "Br 4p": {"electrons_per_atom": 5.6, "centre_eV": -2.09, "lower_mark_eV": -4.1, "upper_mark_eV": -0.9}}, "states_at_the_fermi_level_per_eV_per_atom": 0.17, "mean_states_per_eV_per_atom_in_ranges_from_the_fermi_level": {"−1.5 to 0 eV": 0.93, "−0.3 to 0 eV": 0.15, "0 to 0.3 eV": 0.19, "0 to 1.5 eV": 0.067}, "shares_at_the_fermi_level_percent": {"Br 4p": 69, "Ag 4d": 18, "Mn 3d": 11, "the rest": 3}, "states_at_the_fermi_level_per_eV_per_atom_of_its_element": {"Ag 4d": 0.3, "Mn 3d": 0.18, "Br 4p": 0.2}}, "ground_state": {"method": "r²SCAN+U+rVV10", "program": "our DFT code", "energy_above_hull_meV_per_atom": 16, "magnetic_order": "ferromagnetic"}, "notes_on_the_results": {"notes": ["Within 1.5 eV of the Fermi level the density of states, per eV and atom and averaged over about 0.1 eV, is highest (1.93) at −1.10 eV. It stays above half of that from −2.53 to −0.93 eV, which reaches beyond those 1.5 eV. Within 1.5 eV of the Fermi level it is lowest (0.000) at the upper end of that range.", "The remaining notes are on the crystal's structure and ground state.", "The electrons with a U may settle in several states, and this is the lowest that a search found in this cell.", "The crystal comes out as a metal with its U, which suits insulators: a U favours moments, and an order of charges or orbitals that would open a gap can be missed."]}, "run_times": {"this_property": ["Our DFT code, r²SCAN+U+rVV10 single point with density of states (20 atoms, 100 k-points, 567-point k-mesh for the density of states, spin-polarised): 4.4 min on 16 vCPUs (Intel Xeon)."]}}